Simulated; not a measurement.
{"formula": "Sr6ZnIn5", "space_group": "Cmmm", "property": "optical response and colour of a metal", "method": {"name": "r²SCAN", "program": "dft", "known_error": "In our tests on 21 metals, its reflectance near 633 nm missed the measured one by 4 percentage points in the median, but by 19 to 28 in copper, TiN and AuAl₂, and in an earlier test by 38 in VN."}, "notes": ["The spectrum is that of independent particles, without local fields or spin–orbit coupling. The free electrons' damping isn't calculated, but taken as 0.1 eV. The transitions between bands are smeared by 0.1 eV, and their lifetimes, which would smooth peaks and dips, are left out.", "A reflectance is a flat surface's at normal incidence, and the colour is that of its mirror reflection in daylight. They and ε are means over polarisations. The film is free-standing and has that mean ε, and the sunlight is AM1.5G. The sphere is far smaller than the wavelength, and a value for a range is a mean over photon energy. The dip is the lowest clear local minimum from 390 to 750 nm, and its place is only rough.", "The lowest plasmon is taken as the first energy at which ε₁ rises through zero with an ε₂ under 2, or under 5 if that zero is sharp. The strongest peak of energy loss can lie far higher. Over 8 eV ε₁ often grazes zero, so the plasmon can be many eV wide, and another zero could have counted. Its energy hasn't been tested against measurement."], "structure": {"cell": {"a": 5.701, "b": 17.107, "c": 8.074}, "sites": [["Sr", "4k", 0, 0, 0.2441], ["Sr", "8n", 0, 0.3363, 0.2474], ["Zn", "2b", 0.5, 0, 0], ["In", "2c", 0.5, 0, 0.5], ["In", "4i", 0, 0.1694, 0], ["In", "4j", 0, 0.1682, 0.5]], "relaxed_in": "r²SCAN", "starting_structure": "a calculated one from the Alexandria database"}, "values": {"unscreened_plasma_energy_of_free_electrons_eV": 4.63, "least_unscreened_plasma_energy_over_polarisations_eV": 3.92, "polarisation_of_plasmon_and_onset": "along a", "lowest_plasmon_eV": 10.05, "interband_onset_eV": null, "reflectance_percent": {"450 nm": 62, "550 nm": 58, "633 nm": 60, "650 nm": 61}, "permittivity_at_633_nm": {"ε1": -6.9, "ε2": 11}, "dip_in_reflectance": {"wavelength_nm": 580, "reflectance_percent": 56}, "interband_ε2": {"0.5 eV": 37, "0.75 eV": 18, "1 eV": 14, "1.25 eV": 17, "1.5 eV": 17, "2 eV": 11, "3 eV": 5.0, "5 eV": 4.5}, "plasmonic_quality_−ε1/ε2_at_633_nm": 0.62, "colour_CIELAB": {"L*": 81, "a*": 1, "b*": -3, "C*": 3}, "sunlight_absorbed_by_an_opaque_piece_percent": 34, "daylight_through_a_10_nm_film_percent": 35, "width_of_hyperbolic_range_eV": 0.0, "absorption_of_a_small_sphere_in_water_um2_per_um3": {"400 to 700 nm": 29, "700 to 1350 nm": 7.1}, "mean_interband_ε2_from_800_to_2500_nm": 18}, "ground_state": {"method": "r²SCAN", "program": "dft", "energy_above_hull_meV_per_atom": 29, "magnetic_order": "none"}, "notes_on_the_results": {"notes": ["The free electrons' plasma energy is 4.63 eV (4.9 along a, 4.9 along b and 3.9 along c). The plasmon is given for light polarised along a, where the crystal conducts best. With the transitions between bands, the lowest plasmon lies at 10.05 eV, where that polarisation's ε₁ rises through zero and ε₂, with the free electrons' part, is 0.35.", "Up to 8 eV, the mean ε₂ of the transitions between bands has a local peak of 4.7 at 5.1 eV. For light polarised along a, the ε₂ of the transitions between bands is already over 1 at 0.3 eV, the lowest energy that is looked at, so no onset is given. A clear window, in which it stays under 1 just above the plasmon, is looked for only where the plasmon lies under 5 eV.", "At 633 nm, depending on the polarisation, it reflects 60% along a, 59% along b and 62% along c, a contrast of 2 points by the unrounded values.", "Between 0.5 and 5 eV, a small sphere of it in water absorbs with its most prominent peak at 3.76 eV, where its cross-section for each volume is 97 μm² per μm³ and ε is −2.1 + 3.5i. The sphere's plasmon needs ε₁ near −3.5 and a small ε₂."]}, "run_times": {"this_property": ["r²SCAN single point with independent-particle optics (12 atoms, 160 k-points, 80-point k-mesh for the optics, 206 bands, k·p interpolation between the k-points): 2.6 min on 4 vCPUs (AMD EPYC)."]}}